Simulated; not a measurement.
{"material": "amorphous SiO₂/largely crystalline HfO₂ with an oxide layer of 50% Mg and 50% Po, at 10.9×10¹⁴ cations/cm²", "family": "thinner and thicker dipole layers between amorphous silica and largely crystalline hafnia", "design": {"dopant": "Mg", "codopant": "Po", "share": 50, "cations": 12}, "added_cations_1e14_per_cm2": {"Mg": 5.44, "Po": 5.44}, "method": "Learned potentials made this structure. NEP89 quenched the two films, and PET-MAD relaxed them, and then, with every mass set to 25 u, melted the middle of the stack at 5000 K, held it at 3200 K for 4.5 ps, cooled it to 1400 K in 9 ps and then to 100 K, and relaxed it. r²SCAN at 500 eV (PAW, Γ point, dipole correction) then relaxed it for up to 12 steps, towards 0.12 eV/Å. Atoms tagged 0 stayed where the potentials put them, and those tagged 2 moved as one body. The undoped stacks' and crystalline oxides' values were calculated beforehand in the DFT code, with the same PAW files. A threshold shift is the vacuum step of a blank, which is the same stack with a layer of HfO₂, less this stack's. The blank's layer has as many cations as this one. What HSE06 adds to the blank is taken from a blank with eight. No cell was tested for whether bonds still join the silica to the hafnia.", "check_against_measurements": "At this dose the method failed its check. With La, Al and Y, mean shifts from the blank were 0.37 V off, where predicting no shift gives 0.29, though the three came out in the measured order. From the stack with no layer, which wasn't the check's zero, they were 0.20 V off. The measured values were interpolated or scaled from other doses, and the other elements and quantities are unchecked at this one. Measured with Mg alone, in other stacks: −0.2 V (Ritzenthaler et al., ICICDT 2015) and −0.5 V (Sato et al., VLSI Symposium 2008), both at unknown doses. No measured shift was compared for Po.", "limits": "There is no silicon channel, gate metal or fixed charge, and the layer was put at the interface by hand. The potentials have no explicit long-range electrostatics. PET-MAD's energies favour large dipoles more than r²SCAN's do, so it probably exaggerates differences between layers. The slab's free faces can set its gap. The melt's height is fixed by an assumed volume for each oxide, which the added thickness mostly repeats.", "note": "This is one small glass. Its step scatters from glass to glass by 0.6 to 1.2 V, depending on the layer, so only the mean of many is a prediction. A state's shares are as the DFT code divides it among the atoms, and another division would give other shares.", "zero_of_the_shifts": "The blank only adds HfO₂ to HfO₂, which should shift nothing, yet its vacuum step lies 0.41 ± 0.05 V from that of the stack with no layer, for an unknown cause. So the zero of these shifts is unsure by about that much, and those from the blank were mostly more negative than the measured ones.", "threshold_shift_of_all_cells_V": {"mean": -0.661, "standard_error": 0.072, "cells": 127, "mean_from_the_stack_with_no_layer": -0.252}, "r2SCAN": {"vacuum_step_hafnia_less_silica_eV": -1.418, "slab_gap_eV": 3.382, "highest_filled_state_shares": {"Si": 0.0, "O": 0.95, "Hf": 0.04, "Po": 0.0, "Mg": 0.0}, "lowest_empty_state_shares": {"Si": 0.01, "O": 0.49, "Hf": 0.04, "Po": 0.45, "Mg": 0.01}, "threshold_shift_V": -0.495, "largest_force_left_eV_per_angstrom": 0.082, "dopants": {"Mg": {"effective_coordination_number": 4.38, "oxygen_bond_angstrom": 2.02, "share_of_its_oxygens_on_Si": 0.32, "share_of_its_oxygens_on_Hf": 0.72}, "Po": {"effective_coordination_number": 3.84, "oxygen_bond_angstrom": 2.097, "share_of_its_oxygens_on_Si": 0.36, "share_of_its_oxygens_on_Hf": 0.5}}, "Si_O_Si_bridges": 39, "oxygens_on_one_Si": 18, "O_O_bonds": 0}, "structure_from_the_learned_potentials": {"cell_angstrom": [10.5, 10.5, 30.0], "elements": "Si O Si O O O O O O Si O O O O Si Si O Si O Si O O O O Si O Si Si O O Si O O Si Si Si O O O Si O Si O O O Si Si Si Si O O O O O O O O O O O Si Si O O Si O O Si O O O O O O O Hf Hf O O Hf O O O Hf O O Hf O Hf O O Hf O Hf O O Hf Hf O O Hf O O Hf O O O O Hf Hf Hf O O O O O Hf O Hf O O O O O O O O Hf Hf O O O Hf Hf Hf O O O O O O Hf Hf O O Po O Mg O O O Po O O Po Mg Po O Mg O O O Mg O O Po Mg O Mg O O Po O O", "tags": "000101000011010100011110011110011111011001010010000110010001110111100011112121111121212121212111112212112121222211122122222112111221221212221222111111111111111111111111111111", "positions_angstrom": [[9.522, 5.212, 6.496], [1.116, 10.161, 7.706], [8.882, 2.516, 6.489], [1.872, 9.743, 11.503], [2.77, 6.05, 5.663], [10.158, 6.089, 18.879], [8.828, 3.955, 5.712], [6.67, 3.954, 9.062], [2.35, 8.626, 5.781], [1.227, 9.735, 6.117], [2.795, 7.969, 16.518], [6.319, 3.638, 14.737], [7.623, 1.512, 6.222], [4.484, 8.034, 10.359], [9.323, 7.994, 6.435], [3.391, 4.506, 9.282], [2.025, 3.406, 5.401], [4.542, 7.228, 8.946], [2.175, 1.933, 7.452], [2.845, 0.427, 11.049], [6.766, 10.108, 10.485], [8.667, 1.286, 10.606], [2.164, 1.718, 11.796], [5.944, 7.46, 8.128], [6.15, 8.318, 6.748], [5.382, 8.379, 12.818], [6.548, 7.469, 18.037], [9.842, 7.812, 9.592], [2.956, 0.474, 9.456], [8.635, 5.38, 7.863], [1.447, 2.0, 5.994], [4.626, 5.941, 12.259], [6.073, 2.144, 10.962], [5.795, 9.609, 13.846], [8.68, 10.422, 19.837], [8.812, 5.473, 11.357], [1.71, 0.561, 5.274], [4.204, 3.109, 9.477], [4.352, 0.238, 11.568], [3.375, 7.465, 6.232], [9.518, 6.581, 5.653], [5.943, 0.604, 11.459], [7.717, 8.217, 6.328], [4.497, 5.692, 9.388], [3.365, 7.484, 7.857], [2.111, 4.739, 6.377], [1.347, 8.253, 11.735], [8.258, 4.146, 8.839], [6.875, 0.624, 7.388], [3.033, 4.495, 7.673], [9.944, 7.774, 7.942], [6.393, 0.394, 12.998], [0.522, 1.428, 9.583], [5.924, 9.937, 6.84], [8.842, 2.826, 8.087], [9.326, 9.26, 10.107], [4.935, 7.755, 5.776], [0.576, 4.932, 6.875], [10.242, 9.147, 5.747], [0.802, 7.657, 10.331], [8.25, 10.413, 9.855], [5.736, 2.698, 9.453], [5.98, 1.523, 8.38], [5.887, 8.328, 19.281], [4.379, 7.524, 11.901], [9.067, 4.225, 10.257], [6.926, 9.183, 14.873], [1.67, 0.915, 8.604], [10.326, 1.927, 6.117], [8.086, 10.448, 8.233], [2.347, 4.65, 10.494], [0.3, 8.258, 12.999], [7.729, 8.231, 17.249], [10.1, 4.281, 15.666], [1.488, 4.665, 24.722], [1.758, 10.33, 19.407], [8.493, 6.11, 23.192], [8.34, 3.515, 20.22], [8.546, 6.249, 21.103], [10.144, 7.342, 20.534], [5.836, 1.997, 18.795], [3.297, 1.25, 19.133], [6.736, 2.274, 22.716], [10.292, 2.433, 20.378], [1.482, 2.222, 24.659], [8.42, 6.355, 14.616], [3.237, 3.517, 24.298], [1.505, 6.421, 21.034], [6.738, 3.524, 24.302], [1.584, 3.584, 20.386], [4.991, 9.916, 24.719], [3.253, 2.533, 20.656], [10.235, 7.517, 22.701], [3.328, 7.298, 20.449], [8.4, 1.06, 21.03], [1.464, 1.109, 21.052], [10.482, 10.04, 14.471], [5.299, 2.551, 16.945], [6.741, 10.244, 22.905], [8.494, 9.922, 24.716], [6.498, 2.582, 20.62], [3.241, 4.988, 22.907], [4.948, 6.445, 21.118], [5.236, 10.372, 19.245], [10.238, 10.243, 22.895], [3.489, 9.278, 19.962], [3.236, 2.267, 22.711], [10.306, 3.388, 18.561], [4.991, 0.859, 23.196], [10.241, 8.771, 24.285], [1.489, 0.856, 23.184], [10.23, 2.271, 22.705], [5.16, 0.981, 21.071], [3.084, 6.312, 18.763], [10.127, 0.614, 19.327], [8.489, 2.229, 24.668], [4.991, 6.107, 23.195], [1.671, 10.229, 17.444], [3.242, 8.77, 24.289], [6.751, 7.522, 22.71], [3.245, 7.516, 22.706], [3.243, 10.24, 22.898], [4.985, 4.668, 24.727], [3.62, 1.82, 16.044], [4.878, 10.242, 17.346], [1.491, 7.474, 24.654], [5.548, 7.01, 16.807], [8.641, 4.746, 18.652], [3.273, 9.866, 16.231], [8.501, 7.478, 24.667], [6.74, 4.995, 22.913], [0.935, 8.484, 19.345], [8.489, 0.863, 23.19], [1.49, 6.102, 23.188], [3.684, 6.006, 16.724], [4.984, 2.225, 24.672], [4.892, 3.653, 20.752], [4.996, 7.475, 24.665], [8.49, 4.672, 24.723], [10.24, 4.989, 22.902], [7.143, 6.15, 18.814], [6.746, 8.772, 24.295], [10.236, 3.518, 24.294], [1.492, 9.916, 24.709], [2.735, 7.498, 12.237], [10.391, 2.084, 11.414], [4.164, 3.526, 12.987], [6.774, 7.076, 20.715], [10.09, 5.516, 12.387], [7.749, 3.768, 17.125], [7.44, 0.011, 18.815], [3.256, 1.729, 13.924], [10.449, 8.272, 15.601], [9.328, 0.488, 15.696], [2.78, 5.019, 12.841], [5.955, 4.497, 12.955], [8.076, 2.844, 15.317], [8.881, 8.932, 20.399], [1.435, 5.133, 19.103], [6.818, 1.444, 16.124], [4.393, 9.998, 14.538], [4.719, 4.351, 17.169], [0.954, 8.274, 17.323], [1.934, 4.752, 17.15], [10.144, 0.67, 12.83], [10.34, 6.434, 14.354], [7.161, 7.422, 15.53], [1.79, 3.135, 14.333], [7.662, 10.164, 16.605], [3.321, 5.703, 14.767], [1.832, 0.197, 14.784], [1.053, 3.124, 16.414], [7.436, 5.192, 12.057], [8.856, 6.747, 10.312]]}, "structure_after_r2SCAN": {"cell_angstrom": [10.5, 10.5, 30.0], "elements": "Si O Si O O O O O O Si O O O O Si Si O Si O Si O O O O Si O Si Si O O Si O O Si Si Si O O O Si O Si O O O Si Si Si Si O O O O O O O O O O O Si Si O O Si O O Si O O O O O O O Hf Hf O O Hf O O O Hf O O Hf O Hf O O Hf O Hf O O Hf Hf O O Hf O O Hf O O O O Hf Hf Hf O O O O O Hf O Hf O O O O O O O O Hf Hf O O O Hf Hf Hf O O O O O O Hf Hf O O Po O Mg O O O Po O O Po Mg Po O Mg O O O Mg O O Po Mg O Mg O O Po O O", "tags": "000101000011010100011110011110011111011001010010000110010001110111100011112121111121212121212111112212112121222211122122222112111221221212221222111111111111111111111111111111", "positions_angstrom": [[9.522, 5.212, 6.496], [1.116, 10.161, 7.706], [8.882, 2.516, 6.489], [1.884, 9.76, 11.486], [2.77, 6.05, 5.663], [10.21, 6.118, 18.642], [8.828, 3.955, 5.712], [6.67, 3.954, 9.062], [2.35, 8.626, 5.781], [1.227, 9.735, 6.117], [2.807, 7.95, 16.315], [6.279, 3.583, 14.688], [7.623, 1.512, 6.222], [4.466, 8.052, 10.341], [9.323, 7.994, 6.435], [3.398, 4.508, 9.263], [2.025, 3.406, 5.401], [4.542, 7.228, 8.946], [2.175, 1.933, 7.452], [2.852, 0.445, 11.022], [6.754, 10.098, 10.443], [8.655, 1.285, 10.603], [2.164, 1.737, 11.747], [5.944, 7.46, 8.128], [6.15, 8.318, 6.748], [5.416, 8.371, 12.774], [6.579, 7.475, 17.855], [9.857, 7.817, 9.588], [2.967, 0.468, 9.432], [8.635, 5.38, 7.863], [1.447, 2.0, 5.994], [4.644, 5.943, 12.199], [6.084, 2.156, 10.936], [5.847, 9.633, 13.758], [8.731, 10.434, 19.621], [8.848, 5.46, 11.351], [1.71, 0.561, 5.274], [4.2, 3.11, 9.471], [4.361, 0.26, 11.542], [3.375, 7.465, 6.232], [9.518, 6.581, 5.653], [5.949, 0.615, 11.404], [7.717, 8.217, 6.328], [4.502, 5.693, 9.389], [3.365, 7.484, 7.857], [2.111, 4.739, 6.377], [1.367, 8.264, 11.698], [8.258, 4.146, 8.839], [6.875, 0.624, 7.388], [3.033, 4.495, 7.673], [9.944, 7.774, 7.942], [6.438, 0.423, 12.925], [0.516, 1.433, 9.568], [5.924, 9.937, 6.84], [8.842, 2.826, 8.087], [9.336, 9.261, 10.113], [4.935, 7.755, 5.776], [0.576, 4.932, 6.875], [10.242, 9.147, 5.747], [0.835, 7.663, 10.292], [8.255, 10.41, 9.849], [5.732, 2.706, 9.435], [5.98, 1.523, 8.38], [5.939, 8.335, 19.099], [4.382, 7.525, 11.877], [9.081, 4.215, 10.249], [7.012, 9.203, 14.74], [1.67, 0.915, 8.604], [10.326, 1.927, 6.117], [8.086, 10.448, 8.233], [2.342, 4.654, 10.462], [0.295, 8.248, 12.929], [7.778, 8.213, 17.083], [10.126, 4.295, 15.534], [1.511, 4.662, 24.497], [1.825, 10.351, 19.22], [8.516, 6.107, 22.967], [8.393, 3.521, 20.028], [8.579, 6.23, 20.844], [10.177, 7.352, 20.337], [5.901, 1.994, 18.579], [3.321, 1.282, 18.914], [6.759, 2.271, 22.491], [10.319, 2.424, 20.183], [1.504, 2.218, 24.434], [8.455, 6.328, 14.535], [3.259, 3.514, 24.073], [1.528, 6.394, 20.816], [6.761, 3.521, 24.077], [1.596, 3.58, 20.169], [5.014, 9.912, 24.494], [3.289, 2.551, 20.445], [10.258, 7.514, 22.476], [3.343, 7.341, 20.266], [8.432, 1.06, 20.807], [1.493, 1.115, 20.839], [10.526, 10.033, 14.393], [5.387, 2.639, 16.739], [6.764, 10.241, 22.68], [8.516, 9.919, 24.491], [6.524, 2.604, 20.41], [3.264, 4.985, 22.682], [4.955, 6.45, 20.887], [5.291, 10.385, 19.037], [10.26, 10.24, 22.67], [3.554, 9.313, 19.77], [3.258, 2.264, 22.486], [10.328, 3.376, 18.321], [5.014, 0.856, 22.971], [10.264, 8.768, 24.06], [1.511, 0.852, 22.959], [10.252, 2.268, 22.48], [5.178, 1.009, 20.849], [3.094, 6.378, 18.566], [10.171, 0.624, 19.111], [8.512, 2.226, 24.443], [5.014, 6.103, 22.97], [1.688, 10.207, 17.264], [3.265, 8.766, 24.064], [6.774, 7.519, 22.485], [3.267, 7.512, 22.481], [3.266, 10.237, 22.673], [5.008, 4.664, 24.502], [3.69, 1.881, 15.911], [4.901, 10.19, 17.166], [1.513, 7.471, 24.429], [5.569, 7.044, 16.622], [8.684, 4.782, 18.494], [3.292, 9.84, 16.08], [8.523, 7.475, 24.442], [6.763, 4.992, 22.688], [1.033, 8.49, 19.227], [8.512, 0.86, 22.965], [1.513, 6.098, 22.963], [3.717, 6.009, 16.582], [5.006, 2.221, 24.447], [4.922, 3.671, 20.515], [5.019, 7.472, 24.44], [8.513, 4.669, 24.498], [10.262, 4.986, 22.677], [7.149, 6.13, 18.602], [6.769, 8.769, 24.07], [10.259, 3.515, 24.069], [1.514, 9.912, 24.484], [2.744, 7.51, 12.226], [10.381, 2.075, 11.376], [4.182, 3.512, 12.866], [6.784, 7.051, 20.505], [10.141, 5.452, 12.365], [7.78, 3.743, 16.972], [7.497, 0.006, 18.596], [3.271, 1.756, 13.846], [10.449, 8.256, 15.519], [9.424, 0.543, 15.618], [2.803, 4.985, 12.728], [5.946, 4.49, 12.917], [8.084, 2.805, 15.184], [8.946, 8.949, 20.181], [1.494, 5.181, 18.96], [6.882, 1.396, 15.957], [4.445, 10.054, 14.413], [4.768, 4.402, 17.086], [1.0, 8.232, 17.21], [1.964, 4.74, 17.015], [10.153, 0.682, 12.788], [10.36, 6.406, 14.311], [7.18, 7.43, 15.369], [1.784, 3.126, 14.228], [7.747, 10.162, 16.479], [3.337, 5.658, 14.64], [1.883, 0.18, 14.636], [1.032, 3.137, 16.337], [7.481, 5.17, 12.074], [8.89, 6.751, 10.333]]}, "run_times": ["melt and quench of 2 cells with the learned potential PET-MAD, 64 runs (174 atoms): 2,159 to 5,844 s each on 4 vCPUs (AMD EPYC, Intel Xeon).", "r²SCAN relaxation, 128 runs (174 atoms): 508 to 2,954 s each on 16 vCPUs (AMD EPYC, Intel Xeon).", "HSE06 single point, 4 runs (174 atoms): 959 to 1,443 s each on 16 vCPUs (AMD EPYC)."]}